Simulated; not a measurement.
{"formula": "Sr5InGa4", "space_group": "P4/mmm", "property": "orbital make-up of the electronic states", "method": {"name": "r²SCAN, with Löwdin's projections of the states", "program": "our DFT code", "known_error": "In our tests on 61 crystals, our DFT code and VASP agreed within 0.05 eV on a centre and 1 point on a share nine times in ten, but another choice of orbitals often changes a share by 10 to 60% of itself, and typically moves a centre by 0.1 eV, or by 0.3 for an early metal's d and 0.7 for a metal's p."}, "notes": ["Our DFT code projects the states on free atoms' orbitals, made orthogonal by Löwdin's method, and our own script averages over energy, so counts and shares are approximate.", "A shell's centre is the mean energy of the middle 80% of its filled states, over all its element's atoms, and its marks are the means around their 10% and 90% points. Its count includes its share of the bonds, so a formally empty shell has one too.", "Energies are from the Fermi level, and states are counted down to −17 eV. A shell may have gaps between its marks, so its centre is a mean and needn't be a level. Weight in a distant band can pull a mark far out, and the centre too.", "Densities of states are of both spins, and are converged to about 5%, except beside narrow peaks and in dips. Those at the Fermi level are averaged over about 0.1 eV, so beside a steep edge they take in its tail.", "The rest of the states lies in shells that aren't named, such as most elements' outer s, or in no orbital, as between the atoms. Most metals' empty p shells aren't projected on, so their neighbours' counts and shares take in part of that weight.", "The empty d shell of Sr is projected on for the shares, and not for the counts.", "The d shell of Sr is wide enough to take in part of the neighbours' states, so its weight at the Fermi level can be too high.", "These states are calculated without spin–orbit coupling, which would split In 5p."], "caution": "The crystal's structure or ground state is in some doubt; see the notes after the results.", "values": {"filled_shells": {"In 5s": {"electrons_per_atom": 1.6, "centre_eV": -5.16, "lower_mark_eV": -6.2, "upper_mark_eV": -2.7}, "In 5p": {"electrons_per_atom": 2.6, "centre_eV": -1.28, "lower_mark_eV": -3.5, "upper_mark_eV": -0.4}, "Ga 4s": {"electrons_per_atom": 1.7, "centre_eV": -5.75, "lower_mark_eV": -6.7, "upper_mark_eV": -3.6}, "Ga 4p": {"electrons_per_atom": 2.6, "centre_eV": -1.27, "lower_mark_eV": -3.0, "upper_mark_eV": -0.5}}, "states_at_the_fermi_level_per_eV_per_atom": 0.22, "mean_states_per_eV_per_atom_in_ranges_from_the_fermi_level": {"−1.5 to 0 eV": 0.71, "−0.3 to 0 eV": 0.21, "0 to 0.3 eV": 0.43, "0 to 1.5 eV": 0.53}, "shares_at_the_fermi_level_percent": {"Ga 4p": 43, "Sr 4d": 38, "In 5p": 11, "Ga 4s": 3, "In 5s": 2, "the rest": 4}, "states_at_the_fermi_level_per_eV_per_atom_of_its_element": {"Sr 4d": 0.17, "In 5s": 0.039, "In 5p": 0.24, "Ga 4s": 0.015, "Ga 4p": 0.24}}, "structure": {"cell": {"a": 3.921, "c": 19.713}, "sites": [["Sr", "1a", 0, 0, 0], ["Sr", "2g", 0, 0, 0.1965], ["Sr", "2g", 0, 0, 0.392], ["In", "1d", 0.5, 0.5, 0.5], ["Ga", "2h", 0.5, 0.5, 0.0986], ["Ga", "2h", 0.5, 0.5, 0.2945]], "relaxed_in": "r²SCAN", "starting_structure": "a calculated one from the Alexandria database"}, "ground_state": {"method": "r²SCAN", "program": "our DFT code", "energy_above_hull_meV_per_atom": 92, "magnetic_order": "antiferromagnetic"}, "notes_on_the_results": {"notes": ["Within 1.5 eV of the Fermi level the density of states, per eV and atom and averaged over about 0.1 eV, is highest (1.17) at −1.35 eV. It stays above half of that from −1.68 to −0.43 eV, which reaches beyond those 1.5 eV. Within 1.5 eV of the Fermi level it is lowest (0.18) at −0.05 eV.", "The remaining notes are on the crystal's structure and ground state.", "Only some starts reach its moments, and DFT often gives such a metal moments that the real one lacks, so this one's may not be real."]}, "run_times": {"this_property": ["Our DFT code, r²SCAN single point with density of states, 6 runs (20 atoms, 12×12×12 k-mesh for the density of states, spin-polarised): from 8.5 min (7×7×7 k-mesh) to 12 min (10×10×10 k-mesh) on 16 vCPUs (AMD EPYC), summing to 61 min.", "Of these, the runs added for the analysis of the shells (methods run: r²SCAN) used 8.2 vCPU-hours.", "Of these, the runs added for the analysis of the Fermi level (methods run: r²SCAN) used 8.0 vCPU-hours.", "A calculation may also rest on runs that weren't added for it."]}}